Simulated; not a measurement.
{"formula": "Bi2O2(SeO3)", "space_group": "Aem2", "property": "point defect", "of": {"defect": "Bi vacancy", "site": ["Bi", "4c", 0.379, 0.25, 0.4682]}, "method": {"name": "HSE06 supercell at one k-point, with the atoms held where r²SCAN+rVV10 left them after a search in PBEsol, and corrected for its size", "program": "VASP 6.6.1, with our DFT code for the band gap and the permittivities, and pydefect 0.10.1 for the correction", "known_error": "This sort of defect wasn't checked systematically, but donors' levels deeper than 0.1 eV were 0.3 eV from measured ones on average, and anion vacancies' 0.5 eV."}, "notes": ["Charges from +3 to −3 were calculated, in a supercell of 96 atoms whose images lie 11.3 Å apart. There, at one mean-value k-point, away from Γ, VASP relaxed 53 defect structures with PBEsol, and then, with r²SCAN+rVV10, the best at each charge that the defect held. A relaxation stops, often at its first step in the second functional, once it is predicted to gain under 4 meV more in the first or 8 meV in the second, and that gain is counted. One that runs out of steps may have up to 50 meV left. The size correction (after Kumagai and Oba) uses a static permittivity taken as 14 to 117 by axis. In our DFT code's perturbation theory with r²SCAN a polar vibration is too near zero in frequency to fix the permittivity, and that vibration is taken as real and very soft. Of three sites it is on the one that is lowest at a charge of −3, by 0.19 and 0.37 eV in PBEsol. Its other charges were started only there, and on another site its levels may differ.", "Each charge's spin was chosen at a k-point that splits degenerate levels, and in PBEsol unless another came close there, so a higher one may be the true one. Only the nearest neighbours are listed, so longer bonds may be left out.", "In such a compound of Bi, HSE06's gap may be too wide as well as too narrow, and the levels' depths err with it.", "The remaining notes are on the crystal's structure and ground state.", "Without spin–orbit coupling, a wide gap in r²SCAN+rVV10 of an oxide of Bi is typically within about 10% of the measured edge of absorption.", "With spin–orbit coupling a gap in r²SCAN+rVV10 is usually too narrow, so it needn't be nearer the real one than the gap without."], "caution": "Some of these results are doubtful; see the notes after them.", "values": {"host_band_gap_eV": 4.06, "stable_charges": null, "transition_levels": [{"charges": "+3/+1", "above_valence_band_eV": null, "below_conduction_band_eV": null}, {"charges": "+1/0", "above_valence_band_eV": 0.81, "below_conduction_band_eV": 3.25}, {"charges": "0/-1", "above_valence_band_eV": 1.3, "below_conduction_band_eV": 2.76}, {"charges": "-1/-3", "above_valence_band_eV": 1.33, "below_conduction_band_eV": 2.73}]}, "structure": {"cell": {"a": 11.324, "b": 16.244, "c": 5.475}, "sites": [["Bi", "4c", 0.1193, 0.25, 0], ["Bi", "4c", 0.379, 0.25, 0.4682], ["Bi", "8d", 0.1113, 0.0851, 0.4653], ["Se", "8d", 0.3599, 0.0852, 0.9533], ["O", "4a", 0, 0, 0.2499], ["O", "4c", 0.2045, 0.25, 0.3635], ["O", "8d", 0.0109, 0.1625, 0.1958], ["O", "8d", 0.2301, 0.0548, 0.0796], ["O", "8d", 0.3029, 0.1565, 0.7525], ["O", "8d", 0.4221, 0.1452, 0.1732]], "relaxed_in": "r²SCAN+rVV10", "starting_structure": "a measured one from the Crystallography Open Database"}, "ground_state": {"method": "r²SCAN+rVV10", "program": "our DFT code", "energy_above_hull_meV_per_atom": 0, "magnetic_order": "none"}, "notes_on_the_results": {"notes": ["VASP then ran HSE06 on eight of the defect's structures and on the perfect cell, with the atoms held. Those are the states that were stable in r²SCAN or might become so, and the hybrid hasn't tested any other charge. The valence-band top is the perfect cell's highest level, moved by r²SCAN's step from its k-point to the true top, and the gap of 4.1 eV is HSE06's by our DFT code. These values leave out spin–orbit coupling, which narrows the ground state's gap by 0.34 eV.", "The study in r²SCAN has these doubts. At a charge of +3, but for the move of the valence-band top to HSE06's, holes are bound hardly more deeply than in the perfect crystal, if at all, and may lie on the host. So that charge isn't counted. Whether a charge more positive than +1 is stable isn't known, since that turns on an energy that this method can't give. The hybrid ran only on its structures, so a level beside a charge of +3 isn't settled here either.", "As the Fermi level rises through the gap, the defect's charge seems to go from +3 to +1, then 0, then −1, then −3. (+3/+1) isn't settled, and came out 0.38 eV above the valence-band top and 3.68 eV below the conduction-band bottom. It takes more than one electron at once, but there the charge +2 lies 0.05 eV higher, so near that a negative U isn't shown. (+1/0) lies 0.81 eV above the valence-band top and 3.25 eV below the conduction-band bottom. (0/−1) lies 1.30 eV above the valence-band top and 2.76 eV below the conduction-band bottom. (−1/−3) lies 1.33 eV above the valence-band top and 2.73 eV below the conduction-band bottom. It takes more than one electron at once (negative U), and there the charge −2 lies 0.36 eV higher.", "Counting from the valence-band top, the study from r²SCAN+rVV10's energies, in the same gap, has (+3/+1) at 0.70 eV; (+1/0) at 0.72 eV; (0/−3) at 1.25 eV. Not all of that study's levels are settled.", "At a charge of −3, its 5 nearest O (at first 2.06 to 2.40 Å away) move by 0.1 to 0.4 Å outwards. At a charge of −1, one O atom nearby moves 1.1 Å, and then has 1 O at 1.44 Å, while 3 other O atoms move 0.7 to 0.8 Å. At a charge of 0, with one unpaired electron and 93% of the atoms' spin on two O, one O atom nearby moves 1.3 Å, and then has 1 O at 1.31 Å, while 2 other O atoms move 1.0 Å. At a charge of +1, with two unpaired electrons and 96% of the atoms' spin on two O, one O atom nearby moves 1.8 Å towards the site, and then has 1 O at 1.23 Å, while one other O atom moves 1.6 Å towards the site. At a charge of +3, one O atom nearby moves 2.1 Å, and then has 1 O at 1.36 Å.", "At a charge of +1, HSE06 leaves a force of 2.0 eV/Å, net of any in the perfect cell, on an atom, so that state might gain up to some tenths of an eV by relaxing.", "At a charge of +1 and −1 at least one starting structure didn't settle, or rearranged the whole cell, and is left out. At a charge of −1 or above, the vacancy's holes can bond the anions around it in many ways. So further starting structures brought those anions together, or moved one towards the empty site. The most promising new structures, if any, were also relaxed in r²SCAN+rVV10, and count where it finds them clearly lower. A still lower one isn't ruled out.", "The remaining notes are on the crystal's structure and ground state.", "The ground state's band edges weren't searched for again with spin–orbit coupling, so its gap with that may be too wide."]}, "run_times": {"this_property": ["Our DFT code, r²SCAN single point, 2 runs (32 atoms): 33 s (24 k-points) and 1.7 min (96 k-points) on 4 vCPUs (Intel Xeon 6975P-C).", "Our DFT code, r²SCAN single point with band energies, 4 runs (32 atoms): from 38 s (24 k-points, bands at 15 k-points) to 1.9 min (24 k-points, bands at 50 k-points) on 4 vCPUs, summing to 4.9 min.", "Our DFT code, HSE06 single point with band energies (32 atoms, 12 k-points, bands at 3 k-points): 2.4 min on 16 vCPUs (AMD EPYC).", "Our DFT code, r²SCAN DFPT Γ-point phonons, permittivity and Born charges with their ground state (32 atoms, 24 k-points, further k-points of its own for the field's response): 2.2 min on 16 vCPUs (AMD EPYC).", "Our DFT code, r²SCAN DFPT Γ-point phonons with their ground state (32 atoms, 80 k-points): 7.8 min on 16 vCPUs (Intel Xeon).", "pydefect, finite-size charge corrections, 71 runs: 2 to 6 s each on 4 vCPUs, summing to 3.9 min.", "Its runs, timed or not, include those on the perfect crystal, and the semilocal search for the defect's structures."]}}